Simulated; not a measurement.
{"material": "amorphous SiO₂/largely crystalline HfO₂ with an oxide layer of 50% Ca and 50% Po", "family": "dipole layers between amorphous silica and largely crystalline hafnia", "design": {"dopant": "Ca", "codopant": "Po", "share": 50}, "added_cations_1e14_per_cm2": {"Ca": 3.63, "Po": 3.63}, "method": "Learned potentials made this structure. NEP89 quenched the two films, and PET-MAD relaxed them, and then, with every mass set to 25 u, melted the middle of the stack at 5000 K, held it at 3200 K for 4.5 ps, cooled it to 1400 K in 9 ps and then to 100 K, and relaxed it. r²SCAN at 500 eV (PAW, Γ point, dipole correction) then relaxed it for up to 12 steps, towards 0.12 eV/Å. Atoms tagged 0 stayed where the potentials put them, and those tagged 2 moved as one body. The undoped stacks' and crystalline oxides' values were calculated beforehand in the DFT code, with the same PAW files. A threshold shift is the vacuum step of a blank, which is the same stack with a layer of HfO₂, less this stack's.", "check_against_measurements": "This method missed its check: for six elements, differences between mean shifts were 0.32 V off, where 0.25 was allowed and predicting no change gives 0.44. That supports a large change's direction, and not its size. The other quantities are unchecked. No measured shift was compared for Ca. No measured shift was compared for Po.", "limits": "There is no silicon channel, gate metal or fixed charge, and the layer was put at the interface by hand. The potentials have no explicit long-range electrostatics. PET-MAD's energies favour large dipoles more than r²SCAN's do, so it probably exaggerates differences between layers. The slab's free faces can set its gap. The melt's height is fixed by an assumed volume for each oxide, which the added thickness mostly repeats.", "note": "This is one small glass. Its step scatters from glass to glass by 0.6 to 1.2 V, depending on the layer, so only the mean of many is a prediction. A state's shares are as the DFT code divides it among the atoms, and another division would give other shares.", "zero_of_the_shifts": "The blank only adds HfO₂ to HfO₂, which should shift nothing, yet its vacuum step lies 0.26 ± 0.05 V from that of the stack with no layer, for an unknown cause. So the zero of these shifts is unsure by about that much, and those from the blank were mostly more negative than the measured ones.", "threshold_shift_of_all_cells_V": {"mean": -0.968, "standard_error": 0.074, "cells": 127, "mean_from_the_stack_with_no_layer": -0.707}, "r2SCAN": {"vacuum_step_hafnia_less_silica_eV": -0.215, "slab_gap_eV": 2.941, "highest_filled_state_shares": {"O": 0.95, "Si": 0.0, "Hf": 0.05, "Po": 0.0, "Ca": 0.0}, "lowest_empty_state_shares": {"O": 0.5, "Si": 0.02, "Hf": 0.02, "Po": 0.44, "Ca": 0.02}, "threshold_shift_V": -1.607, "largest_force_left_eV_per_angstrom": 0.594, "dopants": {"Ca": {"effective_coordination_number": 4.78, "oxygen_bond_angstrom": 2.367, "share_of_its_oxygens_on_Si": 0.65, "share_of_its_oxygens_on_Hf": 0.29}, "Po": {"effective_coordination_number": 3.93, "oxygen_bond_angstrom": 2.113, "share_of_its_oxygens_on_Si": 0.33, "share_of_its_oxygens_on_Hf": 0.6}}, "Si_O_Si_bridges": 40, "oxygens_on_one_Si": 17, "O_O_bonds": 0}, "structure_from_the_learned_potentials": {"cell_angstrom": [10.5, 10.5, 29.0], "elements": "O O Si O O O O O O Si Si Si Si O O Si O Si O O O Si Si O O Si O O Si O O O O Si O Si Si O O Si O O O O O O O O Si O O O Si O O O O Si Si Si Si O Si Si O O O O O Si O O Hf O O Hf O Hf Hf O O O Hf Hf O O Hf O Hf O Hf O O O Hf O Hf O O O O O Hf O O O O O O O O O O O O O O O O Hf O O Hf Hf O O O Hf O O Hf Hf O O O Hf O O Hf Hf O Hf Hf Hf Po O O O Po O Ca Ca Po O O O O O Ca Ca Po O O O", "tags": "11001001010010001110111011101010100111100110100101100101011000010011101021212121212121112222221211111221222211121111211111121122221122221221212211111111111111111111", "positions_angstrom": [[0.708, 8.61, 14.048], [4.367, 8.816, 9.807], [0.344, 5.976, 6.157], [9.718, 9.804, 5.345], [3.556, 3.728, 10.298], [4.152, 6.838, 7.843], [7.251, 0.693, 5.229], [2.919, 2.302, 12.55], [0.529, 8.757, 7.464], [8.348, 10.338, 10.567], [0.458, 9.596, 8.836], [3.5, 6.407, 6.416], [7.1, 2.513, 10.918], [6.832, 5.11, 6.707], [0.654, 3.058, 7.888], [5.507, 4.121, 6.575], [6.975, 10.09, 9.706], [0.39, 4.562, 12.998], [7.782, 5.86, 8.966], [6.113, 8.684, 7.849], [3.153, 1.934, 8.542], [4.413, 2.806, 9.26], [7.199, 5.641, 10.486], [4.323, 5.068, 5.96], [5.544, 5.853, 10.567], [2.959, 8.631, 10.64], [7.193, 2.45, 12.614], [5.189, 3.599, 8.083], [1.493, 1.965, 8.793], [5.562, 2.706, 5.703], [7.912, 6.514, 11.583], [8.28, 10.356, 7.433], [8.325, 1.498, 10.518], [6.818, 10.139, 8.116], [4.544, 0.043, 5.313], [0.419, 8.779, 15.675], [2.401, 3.203, 11.328], [8.037, 9.731, 11.999], [9.646, 9.624, 9.846], [5.759, 1.071, 5.866], [3.595, 9.379, 7.464], [0.814, 3.01, 16.846], [0.284, 6.206, 13.119], [9.48, 6.137, 7.086], [1.438, 2.148, 10.421], [8.721, 3.647, 7.437], [3.735, 7.748, 5.454], [1.649, 8.997, 9.761], [0.486, 8.895, 5.83], [9.422, 3.988, 12.633], [1.333, 4.343, 11.702], [1.92, 6.02, 6.634], [4.563, 8.34, 8.268], [6.025, 2.359, 15.891], [1.916, 9.595, 5.385], [7.411, 4.015, 10.563], [0.292, 7.362, 5.26], [4.435, 6.324, 11.658], [9.915, 1.144, 18.861], [8.717, 0.44, 5.961], [3.476, 9.358, 5.835], [0.119, 4.393, 5.678], [10.071, 3.192, 6.672], [8.596, 2.862, 13.447], [9.642, 1.796, 5.96], [0.574, 0.648, 8.46], [5.013, 7.502, 12.62], [3.014, 9.539, 11.95], [6.579, 9.096, 17.659], [8.234, 5.179, 7.574], [8.555, 5.256, 17.834], [5.866, 0.78, 7.463], [6.575, 5.866, 22.244], [6.318, 3.846, 18.008], [4.827, 6.98, 21.953], [10.13, 6.637, 18.128], [6.574, 4.493, 23.716], [4.823, 4.65, 19.571], [1.328, 3.202, 23.344], [1.006, 7.86, 19.059], [3.077, 4.493, 23.715], [4.59, 8.989, 15.775], [8.327, 8.453, 23.34], [4.678, 2.607, 17.5], [1.329, 9.708, 21.757], [4.25, 0.569, 17.588], [8.526, 4.313, 19.637], [0.848, 0.642, 18.231], [3.075, 5.866, 22.241], [3.076, 9.743, 23.716], [10.076, 0.62, 22.24], [10.076, 4.496, 23.717], [3.077, 2.052, 23.771], [6.577, 7.302, 23.769], [7.981, 9.64, 19.581], [1.328, 4.457, 21.76], [7.058, 4.411, 16.211], [8.648, 7.876, 18.84], [4.556, 0.558, 14.333], [9.573, 2.652, 19.289], [4.833, 6.474, 18.28], [8.325, 4.458, 21.761], [8.327, 3.202, 23.344], [10.016, 0.096, 20.166], [10.077, 2.054, 23.768], [3.076, 7.302, 23.766], [4.827, 1.731, 21.953], [10.077, 7.305, 23.768], [1.875, 9.094, 16.37], [1.539, 0.851, 14.95], [6.917, 8.597, 14.366], [8.325, 9.707, 21.756], [8.631, 0.469, 18.144], [3.41, 2.65, 15.699], [9.79, 9.945, 15.762], [3.117, 0.368, 20.176], [8.326, 6.982, 21.952], [3.582, 4.318, 17.659], [6.717, 5.525, 20.008], [6.772, 7.027, 18.323], [8.321, 3.463, 14.926], [4.577, 2.736, 19.475], [3.228, 0.03, 15.912], [6.576, 0.617, 22.243], [9.636, 1.591, 13.63], [5.524, 4.655, 14.97], [10.076, 9.746, 23.71], [1.328, 8.452, 23.34], [4.826, 9.704, 21.759], [1.328, 1.734, 21.953], [1.561, 9.741, 19.586], [2.056, 4.323, 16.178], [4.827, 4.455, 21.758], [6.577, 2.052, 23.769], [6.577, 9.743, 23.715], [4.827, 8.45, 23.342], [3.131, 5.734, 20.11], [8.326, 1.733, 21.952], [3.076, 0.617, 22.244], [2.836, 6.774, 18.494], [1.326, 6.982, 21.951], [4.862, 9.945, 19.538], [10.076, 5.868, 22.244], [4.827, 3.201, 23.342], [10.274, 1.52, 15.719], [10.213, 7.476, 16.303], [1.36, 5.692, 17.581], [6.832, 6.425, 16.388], [6.444, 9.936, 15.772], [6.535, 0.505, 20.081], [5.593, 9.56, 12.306], [5.201, 6.867, 14.851], [2.166, 7.044, 13.476], [3.052, 7.014, 10.927], [6.262, 8.426, 19.869], [2.698, 6.238, 15.259], [9.914, 5.604, 20.031], [3.332, 8.691, 18.979], [8.764, 7.837, 13.053], [1.473, 0.548, 12.691], [4.8, 2.75, 14.147], [3.732, 5.291, 12.693], [1.049, 4.052, 14.366], [5.613, 2.118, 10.249]]}, "structure_after_r2SCAN": {"cell_angstrom": [10.5, 10.5, 29.0], "elements": "O O Si O O O O O O Si Si Si Si O O Si O Si O O O Si Si O O Si O O Si O O O O Si O Si Si O O Si O O O O O O O O Si O O O Si O O O O Si Si Si Si O Si Si O O O O O Si O O Hf O O Hf O Hf Hf O O O Hf Hf O O Hf O Hf O Hf O O O Hf O Hf O O O O O Hf O O O O O O O O O O O O O O O O Hf O O Hf Hf O O O Hf O O Hf Hf O O O Hf O O Hf Hf O Hf Hf Hf Po O O O Po O Ca Ca Po O O O O O Ca Ca Po O O O", "tags": "11001001010010001110111011101010100111100110100101100101011000010011101021212121212121112222221211111221222211121111211111121122221122221221212211111111111111111111", "positions_angstrom": [[0.64, 8.502, 13.914], [4.333, 8.72, 9.846], [0.344, 5.976, 6.157], [9.718, 9.804, 5.345], [3.446, 3.751, 10.036], [4.152, 6.838, 7.843], [7.251, 0.693, 5.229], [2.858, 2.319, 12.464], [0.529, 8.757, 7.464], [8.337, 10.323, 10.551], [0.458, 9.596, 8.836], [3.5, 6.407, 6.416], [6.991, 2.458, 10.825], [6.832, 5.11, 6.707], [0.654, 3.058, 7.888], [5.507, 4.121, 6.575], [6.953, 10.026, 9.71], [0.12, 4.592, 12.739], [7.783, 5.837, 8.978], [6.113, 8.684, 7.849], [3.135, 1.839, 8.442], [4.346, 2.748, 9.157], [7.049, 5.61, 10.426], [4.323, 5.068, 5.96], [5.392, 5.772, 10.359], [2.881, 8.453, 10.6], [7.08, 2.324, 12.5], [5.189, 3.599, 8.083], [1.495, 1.971, 8.802], [5.562, 2.706, 5.703], [7.571, 6.593, 11.559], [8.28, 10.356, 7.433], [8.251, 1.48, 10.416], [6.818, 10.139, 8.116], [4.544, 0.043, 5.313], [0.075, 8.62, 15.491], [2.462, 3.45, 11.337], [8.056, 9.677, 11.972], [9.643, 9.622, 9.836], [5.759, 1.071, 5.866], [3.595, 9.379, 7.464], [0.634, 2.84, 16.51], [-0.014, 6.232, 12.861], [9.48, 6.137, 7.086], [1.501, 2.168, 10.415], [8.721, 3.647, 7.437], [3.735, 7.748, 5.454], [1.636, 8.979, 9.737], [0.486, 8.895, 5.83], [9.131, 4.018, 12.48], [1.075, 4.345, 11.474], [1.92, 6.02, 6.634], [4.563, 8.34, 8.268], [5.822, 2.224, 15.74], [1.916, 9.595, 5.385], [7.262, 3.989, 10.538], [0.292, 7.362, 5.26], [4.18, 5.997, 11.41], [9.289, 1.009, 18.506], [8.717, 0.44, 5.961], [3.476, 9.358, 5.835], [0.119, 4.393, 5.678], [10.071, 3.192, 6.672], [8.493, 2.761, 13.276], [9.642, 1.796, 5.96], [0.574, 0.648, 8.46], [4.61, 7.054, 12.56], [2.853, 9.224, 12.003], [5.942, 9.076, 17.452], [8.234, 5.179, 7.574], [8.438, 4.779, 17.36], [5.866, 0.78, 7.463], [5.953, 5.772, 21.889], [6.1, 3.658, 17.84], [4.204, 6.885, 21.598], [9.556, 6.47, 17.816], [5.952, 4.399, 23.361], [4.227, 4.58, 19.262], [0.705, 3.108, 22.989], [0.407, 7.753, 18.746], [2.455, 4.399, 23.36], [4.217, 8.753, 15.494], [7.704, 8.358, 22.985], [4.376, 2.482, 17.237], [0.706, 9.614, 21.403], [3.799, 0.487, 17.289], [7.892, 4.14, 19.25], [0.217, 0.539, 17.842], [2.453, 5.772, 21.887], [2.453, 9.649, 23.361], [9.454, 0.525, 21.885], [9.454, 4.402, 23.362], [2.454, 1.958, 23.416], [5.954, 7.208, 23.414], [7.402, 9.528, 19.252], [0.705, 4.363, 21.406], [6.879, 4.18, 16.032], [8.058, 7.748, 18.444], [4.392, 0.409, 14.257], [8.965, 2.487, 18.994], [4.215, 6.452, 17.875], [7.702, 4.363, 21.406], [7.704, 3.108, 22.989], [9.411, -0.033, 19.798], [9.454, 1.96, 23.413], [2.453, 7.208, 23.412], [4.204, 1.637, 21.599], [9.454, 7.211, 23.413], [1.458, 8.916, 16.319], [1.369, 0.686, 14.694], [6.566, 8.431, 14.137], [7.702, 9.613, 21.401], [8.03, 0.348, 17.747], [3.229, 2.729, 15.366], [9.489, 9.809, 15.356], [2.498, 0.318, 19.807], [7.703, 6.888, 21.598], [3.262, 4.191, 17.378], [6.105, 5.504, 19.641], [6.094, 7.024, 18.118], [8.219, 3.201, 14.808], [4.171, 2.656, 19.181], [2.898, -0.248, 15.684], [5.953, 0.522, 21.889], [9.639, 1.586, 13.338], [5.483, 4.494, 14.581], [9.453, 9.651, 23.355], [0.705, 8.358, 22.985], [4.203, 9.61, 21.404], [0.705, 1.64, 21.598], [0.962, 9.654, 19.255], [1.763, 4.259, 15.909], [4.205, 4.361, 21.404], [5.955, 1.958, 23.415], [5.954, 9.649, 23.36], [4.204, 8.356, 22.988], [2.538, 5.656, 19.746], [7.704, 1.639, 21.598], [2.453, 0.523, 21.89], [2.242, 6.771, 18.178], [0.703, 6.888, 21.597], [4.283, 9.869, 19.264], [9.453, 5.774, 21.89], [4.205, 3.107, 22.987], [10.111, 1.366, 15.465], [9.747, 7.317, 15.919], [0.888, 5.606, 17.213], [6.527, 6.187, 16.331], [6.036, 9.83, 15.482], [5.966, 0.421, 19.724], [5.713, 8.978, 12.018], [4.924, 6.63, 14.789], [1.891, 7.013, 13.272], [2.876, 6.812, 10.696], [5.713, 8.345, 19.67], [2.496, 6.18, 14.989], [9.242, 5.518, 19.665], [2.753, 8.63, 18.734], [8.619, 7.762, 13.113], [1.392, 0.644, 12.379], [4.656, 2.601, 13.907], [3.486, 4.764, 12.213], [0.799, 4.098, 14.1], [5.511, 2.058, 10.175]]}, "run_times": ["melt and quench of 2 cells with the learned potential PET-MAD, 64 runs (164 atoms): 1,978 to 8,835 s each on 4 vCPUs (AMD EPYC, Intel Xeon).", "r²SCAN relaxation, 127 runs (164 atoms): 495 to 2,556 s each on 16 vCPUs (AMD EPYC, Intel Xeon).", "HSE06 single point, 4 runs (164 atoms): 1,406 to 2,789 s each on 16 vCPUs (Intel Xeon)."]}